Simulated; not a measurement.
{"formula": "C8H6CdCl2N4", "space_group": "Cmcm", "property": "one free layer's structure and bands, and the energy to peel it off the crystal", "method": {"name": "r²SCAN+rVV10, with HSE06 for the gap that is marked so", "program": "dft", "known_error": "In our tests its exfoliation energies lay within the wide scatter of measurements for three crystals and 35% under the one measurement for a fourth, the gaps of 11 monolayers were on average a fifth narrower than tunnelling spectra give on a substrate (which itself narrows them), and the ionisation energies of three dichalcogenides were within 0.15 eV of the usual values on a substrate, so that with the narrow gaps their affinities came out 0.4 to 0.6 eV too large, while wide-gap BN's ionisation energy was 1.5 eV too small. Those tests were all without HSE06."}, "notes": ["X lies along the layer's a, and Y along its b.", "The layer's values leave out spin–orbit coupling.", "The shortest contact between the crystal's layers is H–H.", "The layer was relaxed with about 14 Å of vacuum between its images, keeping its symmetry, and wasn't tested for distortions or unstable vibrations. Its cell is converged to about 0.3% by its stress, with any steps made between relaxations in fixed cells.", "The space group and the ground state are the bulk crystal's, as are the sizes of the errors in the later notes, though their warnings about the method hold for the layer too.", "The remaining notes are on the crystal's structure and ground state.", "The gap in r²SCAN+rVV10 is typically 20 to 30% too narrow, by our tests."], "caution": "Some of these results are doubtful; see the notes after them.", "structure": {"free_layer": {"layer_group_in_its_standard_setting": "pmma", "cell": {"a": 7.424, "b": 11.798, "gamma": 90.0}, "columns": ["element", "x", "y", "height_Å"], "atoms": [["Cd", 0.25, 0.0, -0.113], ["Cd", 0.75, 0.0, 0.113], ["C", 0.75, 0.3721, -1.432], ["C", 0.75, 0.6279, -1.432], ["C", 0.75, 0.2549, -1.302], ["C", 0.75, 0.7451, -1.302], ["C", 0.25, 0.3758, -0.925], ["C", 0.25, 0.6242, -0.925], ["C", 0.75, 0.4375, -0.276], ["C", 0.75, 0.5625, -0.276], ["C", 0.25, 0.4375, 0.276], ["C", 0.25, 0.5625, 0.276], ["C", 0.75, 0.3758, 0.925], ["C", 0.75, 0.6242, 0.925], ["C", 0.25, 0.2549, 1.302], ["C", 0.25, 0.7451, 1.302], ["C", 0.25, 0.3721, 1.432], ["C", 0.25, 0.6279, 1.432], ["N", 0.25, 0.2637, -1.002], ["N", 0.25, 0.7363, -1.002], ["N", 0.75, 0.2038, -0.115], ["N", 0.75, 0.7962, -0.115], ["N", 0.25, 0.2038, 0.115], ["N", 0.25, 0.7962, 0.115], ["N", 0.75, 0.2637, 1.002], ["N", 0.75, 0.7363, 1.002], ["H", 0.75, 0.4093, -2.421], ["H", 0.75, 0.5907, -2.421], ["H", 0.75, 0.198, -2.152], ["H", 0.75, 0.802, -2.152], ["H", 0.25, 0.417, -1.891], ["H", 0.25, 0.583, -1.891], ["H", 0.75, 0.417, 1.891], ["H", 0.75, 0.583, 1.891], ["H", 0.25, 0.198, 2.152], ["H", 0.25, 0.802, 2.152], ["H", 0.25, 0.4093, 2.421], ["H", 0.25, 0.5907, 2.421], ["Cl", 0.5075, 0.0, -1.817], ["Cl", 0.9925, 0.0, -1.817], ["Cl", 0.0075, 0.0, 1.817], ["Cl", 0.4925, 0.0, 1.817]], "relaxed_in": "r²SCAN+rVV10"}, "bulk_crystal": {"cell": {"a": 11.688, "b": 11.552, "c": 7.421}, "sites": [["Cd", "4c", 0, 0.0103, 0.25], ["C", "8g", 0.063, 0.4893, 0.25], ["C", "8g", 0.1269, 0.3881, 0.25], ["C", "8g", 0.1262, 0.5929, 0.25], ["C", "8g", 0.2452, 0.3984, 0.25], ["N", "8g", 0.2015, 0, 0.25], ["N", "8g", 0.2394, 0.5982, 0.25], ["H", "8g", 0.0844, 0.6766, 0.25], ["H", "8g", 0.0894, 0.3025, 0.25], ["H", "8g", 0.2003, 0.8229, 0.25], ["Cl", "8f", 0, 0.161, 0.5091]], "relaxed_in": "r²SCAN+rVV10", "starting_structure": "a measured one from the Crystallography Open Database"}}, "values": {"exfoliation_energy_meV_per_Å2": 29.1, "exfoliation_energy_meV_per_atom": 60, "layer_band_gap_eV": 1.04, "layer_gap_is_direct": null, "layer_least_direct_gap_eV": 1.04, "layer_least_direct_gap_at": "Γ", "layer_band_gap_hse06_eV": 1.92, "layer_ionisation_energy_eV": 5.63, "layer_electron_affinity_eV": 4.59, "layer_magnetic_order": "none", "layer_thickness_between_outermost_nuclei_Å": 4.84, "layer_strain_when_freed_percent": {"least": 0.0, "greatest": 0.9}, "layer_spacing_in_the_crystal_Å": 5.78, "shortest_contact_between_layers_Å": 2.17}, "ground_state": {"method": "r²SCAN+rVV10", "program": "dft", "energy_above_hull_meV_per_atom": 308, "magnetic_order": "none"}, "notes_on_the_results": {"notes": ["The layer's gap comes out indirect, with its valence top at Y and its conduction bottom at Γ, but by under 0.1 eV, too little for the method to settle.", "In HSE06, by the DFT code, at the same positions and without spin–orbit coupling, the layer's gap is 1.92 eV, direct or nearly so. The crystal's gap in HSE06 is 3.22 eV."]}, "run_times": {"this_property": ["r²SCAN+rVV10 single point, 2 runs (42 atoms): 8 s (30 k-points) and 11 s (6 k-points, cell with vacuum) on 16 vCPUs (AMD EPYC).", "r²SCAN+rVV10 relaxation in a fixed cell, 4 runs (42 atoms, 6 k-points, cell with vacuum): from 21 s (6 steps) to 30 s (10 steps) on 16 vCPUs, summing to 94 s.", "r²SCAN+rVV10 single point, 11 runs (42 atoms): from 7 s to 10 s (both of those: 30 k-points) on 16 vCPUs (AMD EPYC), summing to 91 s.", "r²SCAN+rVV10 relaxation in a fixed cell, 3 runs (42 atoms, 30 k-points): from 19 s (7 steps) to 33 s (13 steps) on 16 vCPUs (AMD EPYC), summing to 73 s.", "r²SCAN+rVV10 single point with band energies, 2 runs (42 atoms, 6 k-points, cell with vacuum): 31 s (bands at 28 k-points) and 32 s (bands at 27 k-points) on 16 vCPUs (AMD EPYC).", "HSE06 single point with band energies (42 atoms, 4 k-points, bands at 1 k-point, cell with vacuum): 30 s on 32 vCPUs (AMD EPYC).", "HSE06 single point (42 atoms, 3×3×3 k-mesh): 29 s on 16 vCPUs (AMD EPYC).", "Together these used 1.9 vCPU-hours."]}}